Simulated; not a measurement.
{"title": "AlCl₃(g) + NH₂* → NH(AlCl₂)* + HCl(g), at a surface Ga atom on otherwise H-covered GaN(0001)", "sort": "exchange with a surface group", "process": "epitaxy on GaN from the vapour, or its doping, pretreatment or contamination", "equation": "AlCl₃(g) + NH₂* → NH(AlCl₂)* + HCl(g)", "surface": "H-covered GaN(0001): the face that ends in Ga. Three top atoms in four bear H, except at the reacting site. The site is two neighbouring top atoms (Ga and Ga), of which the first bears NH₂ and the second H. The step takes place at the first of those two atoms. In the equation, * marks a group on the surface.", "molecules": ["aluminium trichloride"], "series": [{"series": "exchange with a surface group, as the reaction changes (crystal: GaN; face: (0001); cover of the other sites: H; other atom's group: H; at a surface Ga atom, with one top atom in four uncovered)", "what_changes": "the reaction", "here": "AlCl₃(g) + NH₂* → NH(AlCl₂)* + HCl(g)"}, {"series": "exchange with a surface group, as the crystal changes (reaction: AlCl₃(g) + NH₂* → NH(AlCl₂)* + HCl(g); face: (0001); cover of the other sites: H; other atom's group: H)", "what_changes": "the crystal", "here": "GaN, at a surface Ga atom, with one top atom in four uncovered"}], "method": {"slab": "The slab has 8 atomic layers, and was built at the bulk's r²SCAN+rVV10 lattice constants. Its lowest two layers are held, as is the underside's ending of H on three dangling bonds in four and BF₃ on the fourth. The top's reconstruction and cover were chosen, and weren't tested against others. For this record DFT relaxed all but the 45 held atoms of the slab's 128 (Ga₄₈B₃N₄₉H₁₉F₉), in a periodic cell of 11.01 by 11.01 Å at 120° (1.05 nm²) that is 27.5 Å high.", "dft": "Plane-wave PAW DFT in our DFT code, with a cutoff of 570 eV (around which the plane waves fade out), a 2×2 mesh of k-points shifted from Γ by 0.5 and 0.5 of a step, Gaussian smearing of 0.02 eV and a dipole correction. Each gas is one molecule in a box, at the same cutoff. Structures were converged on r²SCAN+rVV10's own forces, to 0.03 eV/Å unless a doubt says otherwise, by our optimiser, in which a learned potential only chooses the next point. Each energy is then a single point with a search for lower electronic states, magnetic ones included. The values in HSE06-D3(BJ), rev-vdW-DF2, RPBE and ωB97M-V are such single points on r²SCAN+rVV10's structures, and not those methods' own minima or saddles. RPBE has no dispersion term, so can put a state that dispersion binds, as it does a large adsorbed molecule, far too high.", "search": "Paths were searched with the potential PET-MAD (PET-MAD-S 1.6, learned from r²SCAN without spin), with D3(BJ) added. From 2 choices of reacting atoms it relaxed 112 poses with the bonds half made, tried to climb from 22 of them to saddles, and drove the bonds from 26 other starts, and found 8 paths, repeats included. 2 of the lowest paths were then tried in DFT. The record gives one that runs downhill from the gas if there is one, and otherwise the lowest, preferring those without side reactions. A lower path, or another reaction altogether, may exist. Any barrier between the gas and the path's start wasn't searched for in DFT.", "zero_point_terms": "They are harmonic, from the vibrations of 8 atoms at and around the reacting bonds, with all the others held. Each is for r²SCAN+rVV10's own states, and needn't suit a method whose value is between others.", "warnings": "The optimiser's points go through the program's interface for dynamics, which can warn of a trajectory's energy whenever the search jumps to an unrelated structure. A real change of electronic state at a given structure shows against its single point, and is then listed as a doubt."}, "known_errors": ["This sort of step hasn't been checked against measurements. Where 17 of our saddles' energies from the gas were set against experiments, mostly for small molecules on silicon and metals, r²SCAN+rVV10 was off by 0.38 eV on average (70% of their mean size), and too low in 16. On the same structures the error was 0.30 eV (55%) in rev-vdW-DF2, 0.28 eV (51%) in RPBE.", "In 94 random steps of this kind, a second search with two to four times the tries found a path more than 0.1 eV lower, or one with no barrier, in 6, where barriers averaged 1.0 eV. Six slower ones hadn't ended, and neither search can find a mechanism that wasn't among its routes.", "On our structures, mostly of non-metals, VASP's single points repeated 133 of r²SCAN+rVV10's barriers to 0.008 eV on average (1% of their mean size), and 159 reaction energies to 0.012 eV (1%). A finer k-mesh moved such values by under 0.01 eV on average (under 1%), and by 0.17 eV at most.", "Energies are electronic ones, extrapolated to no smearing, with no zero-point, thermal or entropy terms and no spin–orbit coupling. They hold for this slab and coverage, and the slab's size wasn't varied for this case."], "doubts": ["Some of these results are doubtful; see the notes after them."], "reacting_bonds": {"site_and_mechanism": "the two bonds swap partners", "bonds_to_form": ["Al129–N126", "Cl130–H128"], "bonds_to_break": ["N126–H128"], "bonds_free_to_break_or_stay": ["Al129–Cl130"]}, "outcome": "No saddle was found. The path rose to a shallow minimum 2.01 eV above its start. So as far as it was followed, the step needs only the rise to the products apart. The rest of the way to the gas wasn't calculated.", "values": [{"quantity": "rise with no saddle", "definition": "The energy of the products apart less that of the path's start. r²SCAN+rVV10 found no saddle on the way. The other methods didn't test for one.", "eV": {"r²SCAN+rVV10": 2.26, "HSE06-D3(BJ)": 2.26, "rev-vdW-DF2": 2.13, "RPBE": 1.85, "ωB97M-V": 2.28}, "agreement": "The slab's 4 methods with dispersion span 0.15 eV, or 7% of r²SCAN+rVV10's value.", "zero_point_term_to_add_eV": {"r²SCAN+rVV10": -0.21}}, {"quantity": "largest rise", "definition": "Each method's own largest rise from one state to a later one, between the reactants and the products, among the states that it calculated. In r²SCAN+rVV10 it's from the path's start to the products apart.", "eV": {"r²SCAN+rVV10": 2.26, "HSE06-D3(BJ)": 2.26, "rev-vdW-DF2": 2.13, "RPBE": 1.9, "ωB97M-V": 2.28}, "agreement": "The slab's 4 methods with dispersion span 0.15 eV, or 7% of r²SCAN+rVV10's value.", "zero_point_term_to_add_eV": {"r²SCAN+rVV10": -0.21}}, {"quantity": "adsorption energy", "definition": "The energy of the path's start less that of the reactants apart. It's negative where the gas binds. The value includes a change of the surface's own, in which Ga1–N126 parted. Only places near the reacting sites were searched.", "eV": {"r²SCAN+rVV10": -2.72, "HSE06-D3(BJ)": -2.91, "rev-vdW-DF2": -2.43, "RPBE": -1.56, "ωB97M-V": -2.78}, "agreement": "The slab's 4 methods with dispersion agree on the sign, and span 0.48 eV, or 18% of r²SCAN+rVV10's value. RPBE, without dispersion, has the same sign as r²SCAN+rVV10.", "zero_point_term_to_add_eV": {"r²SCAN+rVV10": 0.04}}, {"quantity": "reaction energy", "definition": "The energy of the products apart less that of the reactants apart. It's negative where the step releases energy. The surface after was relaxed from this path's end, and may not be in its lowest form.", "eV": {"r²SCAN+rVV10": -0.46, "HSE06-D3(BJ)": -0.65, "rev-vdW-DF2": -0.3, "RPBE": 0.29, "ωB97M-V": -0.51}, "agreement": "The slab's 4 methods with dispersion agree on the sign, and span 0.35 eV, or 76% of r²SCAN+rVV10's value. RPBE, without dispersion, has the opposite sign to r²SCAN+rVV10.", "zero_point_term_to_add_eV": {"r²SCAN+rVV10": -0.16}}, {"quantity": "reaction energy before anything leaves", "definition": "The energy of the path's end less that of the reactants apart.", "eV": {"r²SCAN+rVV10": -0.72, "HSE06-D3(BJ)": -0.93, "rev-vdW-DF2": -0.52, "RPBE": 0.34, "ωB97M-V": -0.75}, "agreement": "The slab's 4 methods with dispersion agree on the sign, and span 0.41 eV, or 57% of r²SCAN+rVV10's value. RPBE, without dispersion, has the opposite sign to r²SCAN+rVV10.", "zero_point_term_to_add_eV": {"r²SCAN+rVV10": -0.12}}, {"quantity": "desorption energy of what leaves", "definition": "The energy of the products apart less that of the path's end. It includes the surface's relaxation afterwards, and no barrier to it was searched for.", "eV": {"r²SCAN+rVV10": 0.26, "HSE06-D3(BJ)": 0.28, "rev-vdW-DF2": 0.22, "RPBE": -0.05, "ωB97M-V": 0.25}, "agreement": "The slab's 4 methods with dispersion agree on the sign, and span 0.06 eV, or 23% of r²SCAN+rVV10's value. RPBE, without dispersion, has the opposite sign to r²SCAN+rVV10.", "zero_point_term_to_add_eV": {"r²SCAN+rVV10": -0.04}}], "states": {"about": "All of these are r²SCAN+rVV10's, unless a key names another method. An atom's number is its place in the cell, and a bonded neighbour is any atom within about 1.3 times the sum of the covalent radii, which at a saddle can be a mere contact. Energies count from the surface before the step, with any arriving gas far away. Stiff vibrations are the harmonic ones above 1300 cm⁻¹, of the atoms around the reacting bonds alone. A slab's gap and edges are those of the whole thin slab at its k-points, surface states and underside included, so they aren't the material's own. Those points omit Γ, so they can overstate even the slab's gap, and serve only to compare states. Where a molecule has no bound empty level, its LUMO is a state of its box. The dipole is the whole cell's, and is positive where its positive end is on top.", "in_order": [{"state": "the surface before the step", "is": "a minimum", "lengths_Å": {"N126–H128": 1.02}, "stiff_vibrations_per_cm": [1543, 3430, 3526], "bonded_neighbours_Å": {"N126": "H128 1.02, H127 1.02, Ga6 2.08, Ga1 2.09", "H128": "N126 1.02"}, "bader_charges_e": {"N126": -1.3, "H128": 0.4}, "gap_eV": {"r²SCAN+rVV10": 3.23, "HSE06-D3(BJ)": 4.12}, "band_edges_from_the_vacuum_eV": {"r²SCAN+rVV10": {"highest_filled": -6.6, "lowest_empty": -3.37}, "HSE06-D3(BJ)": {"highest_filled": -7.12, "lowest_empty": -3.0}}, "dipole_e_Å": 0.96}, {"state": "the arriving gas", "is": "a molecule of AlCl₃", "lengths_Å": {"Al129–Cl130": 2.07}, "bonded_neighbours_Å": {"Al129": "Cl131 2.07, Cl132 2.07, Cl130 2.07", "Cl130": "Al129 2.07"}, "bader_charges_e": {"Al129": 2.44, "Cl130": -0.81}, "homo_lumo_gap_eV": {"r²SCAN+rVV10": 6.51, "HSE06-D3(BJ)": 7.14}}, {"state": "the path's start", "is": "a minimum", "energy_eV": -2.72, "lengths_Å": {"Al129–N126": 1.92, "Cl130–H128": 3.01, "N126–H128": 1.02, "Al129–Cl130": 2.09}, "stiff_vibrations_per_cm": [1554, 3354, 3423], "bonded_neighbours_Å": {"N126": "H127 1.02, H128 1.02, Al129 1.92, Ga6 1.99", "H128": "N126 1.02", "Al129": "N126 1.92, Cl130 2.09, Cl131 2.09, Cl132 2.25", "Cl130": "Al129 2.09"}, "bader_charges_e": {"N126": -1.5, "H128": 0.41, "Al129": 2.48, "Cl130": -0.82, "sum over the atoms from the gas": 0.09}, "gap_eV": {"r²SCAN+rVV10": 3.28, "HSE06-D3(BJ)": 4.19}, "dipole_e_Å": 0.33, "other_bonds_since_the_reactants": "Ga1–Cl132 formed, and Ga1–N126 parted"}, {"state": "the path's end", "is": "a minimum", "energy_eV": -0.72, "lengths_Å": {"Al129–N126": 1.76, "Cl130–H128": 1.3, "N126–H128": 3.04, "Al129–Cl130": 3.36}, "stiff_vibrations_per_cm": [2701, 3564], "bonded_neighbours_Å": {"N126": "H127 1.01, Al129 1.76, Ga6 1.84", "H128": "Cl130 1.30", "Al129": "N126 1.76, H119 1.81, Cl131 2.08, Cl132 2.26", "Cl130": "H128 1.30"}, "bader_charges_e": {"N126": -1.76, "H128": 0.32, "Al129": 2.46, "Cl130": -0.34}, "gap_eV": {"r²SCAN+rVV10": 2.65, "HSE06-D3(BJ)": 3.64}, "dipole_e_Å": 0.41, "other_bonds_since_the_reactants": "Ga1–Cl132 and H119–Al129 formed, and Ga1–N126 parted"}, {"state": "the surface after the step", "is": "a minimum", "lengths_Å": {"Al129–N126": 1.76}, "stiff_vibrations_per_cm": [3574], "bonded_neighbours_Å": {"N126": "H127 1.01, Al129 1.76, Ga6 1.85", "Al129": "N126 1.76, H119 1.77, Cl131 2.08, Cl132 2.25"}, "bader_charges_e": {"N126": -1.76, "Al129": 2.46}, "gap_eV": {"r²SCAN+rVV10": 2.72, "HSE06-D3(BJ)": 3.7}, "band_edges_from_the_vacuum_eV": {"r²SCAN+rVV10": {"highest_filled": -6.76, "lowest_empty": -4.05}, "HSE06-D3(BJ)": {"highest_filled": -7.4, "lowest_empty": -3.7}}, "dipole_e_Å": 0.54, "other_bonds_since_the_reactants": "Ga1–Cl132 and H119–Al129 formed, and Ga1–N126 parted"}, {"state": "the leaving gas", "is": "a molecule of HCl", "lengths_Å": {"Cl130–H128": 1.28}, "stiff_vibrations_per_cm": [2969], "bonded_neighbours_Å": {"H128": "Cl130 1.28", "Cl130": "H128 1.28"}, "bader_charges_e": {"H128": 0.29, "Cl130": -0.29}, "homo_lumo_gap_eV": {"r²SCAN+rVV10": 7.77, "HSE06-D3(BJ)": 8.29}}]}, "structures": {"about": "Positions in Å of the reacting groups and the atoms that hold them, with the vacuum along +z. The slab is periodic in its plane, so two bonded atoms may be printed a cell apart. The minima and saddles are r²SCAN+rVV10's.", "the path's start": "Ga1 3.66 -0.01 16.29; Ga6 3.65 3.16 16.39; H119 6.43 1.65 18.05; N126 3.66 3.30 18.37; H127 4.48 3.88 18.59; H128 2.84 3.88 18.60; Al129 3.66 1.93 19.71; Cl130 1.88 2.06 20.79; Cl131 5.45 2.08 20.80; Cl132 3.68 -0.05 18.64", "the path's end": "Ga1 3.67 -0.02 16.29; Ga6 3.65 3.19 16.45; H119 6.25 1.58 18.02; N126 3.87 3.11 18.28; H127 3.35 3.77 18.84; H128 1.47 1.85 19.65; Al129 4.81 1.85 19.09; Cl130 1.95 2.00 20.84; Cl131 5.76 1.82 20.93; Cl132 3.84 -0.13 18.63"}, "notes_on_the_results": {"doubts": ["As relaxed, the surface differs from the surface as it was built and described: it has gained 1 Ga–N bond.", "As the surface before the step was relaxed, Ga1–N126 formed, so it may differ from its description."]}, "run_times": ["relaxations with the learned potential PET-MAD and D3(BJ) (128 atoms): 127 s on 8 vCPUs (AMD EPYC).", "search for the step's paths with the learned potential PET-MAD and D3(BJ) (132 atoms): 5,753 s on 16 vCPUs (AMD EPYC).", "r²SCAN+rVV10 relaxation in our DFT code, with the learned potential PET-MAD choosing the steps, 3 runs (128 to 132 atoms): 155 to 246 s each on 16 vCPUs (AMD EPYC, Intel Xeon, Intel Xeon 6975P-C).", "r²SCAN+rVV10 single point in our DFT code, with a search for lower electronic states, 5 runs (128 to 132 atoms): 162 to 413 s each on 16 vCPUs (AMD EPYC, AMD EPYC 9755, Intel Xeon).", "r²SCAN+rVV10 relaxation of a molecule in our DFT code, with the learned potential PET-MAD choosing the steps, 2 runs (2 to 4 atoms): 18 to 28 s each on 8 vCPUs (AMD EPYC 9755, Intel Xeon).", "r²SCAN+rVV10 single point of a molecule in our DFT code, with a search for lower electronic states, 2 runs (2 to 4 atoms): 32 to 38 s each on 8 vCPUs (AMD EPYC 9755, Intel Xeon).", "r²SCAN+rVV10 search for saddles and their ends in our DFT code, with the learned potential PET-MAD choosing the steps (132 atoms): 4,412 s on 16 vCPUs (Intel Xeon).", "rev-vdW-DF2 single point of a molecule in our DFT code, with a search for lower electronic states, 2 runs (2 to 4 atoms): 19 to 29 s each on 8 vCPUs (AMD EPYC 9755, Intel Xeon).", "RPBE single point of a molecule in our DFT code, with a search for lower electronic states, 2 runs (2 to 4 atoms): 10 to 13 s each on 8 vCPUs (AMD EPYC 9755).", "HSE06-D3(BJ) single point of a molecule in our DFT code, with a search for lower electronic states, 2 runs (2 to 4 atoms): 19 to 20 s each on 8 vCPUs (AMD EPYC 9755, Intel Xeon).", "ωB97M-V single point of a molecule in our DFT code, with a search for lower electronic states, 2 runs (2 to 4 atoms): 56 to 87 s each on 8 vCPUs (AMD EPYC 9755, Intel Xeon).", "rev-vdW-DF2 single point in our DFT code, with a search for lower electronic states (128 atoms): 123 s on 16 vCPUs (AMD EPYC).", "RPBE single point in our DFT code, with a search for lower electronic states (128 atoms): 134 s on 16 vCPUs (AMD EPYC).", "HSE06-D3(BJ) single point in our DFT code, with a search for lower electronic states (128 atoms): 30 s on one H200.", "ωB97M-V single point in our DFT code, with a search for lower electronic states (128 atoms): 59 s on one H200.", "rev-vdW-DF2 single points on 3 structures in our DFT code, with a search for lower electronic states (132 atoms): 1,005 s on 16 vCPUs (Intel Xeon).", "RPBE single points on 3 structures in our DFT code, with a search for lower electronic states (132 atoms): 292 s on 16 vCPUs (AMD EPYC).", "HSE06-D3(BJ) single points on 3 structures in our DFT code, with a search for lower electronic states (132 atoms): 2,521 s on 16 vCPUs (AMD EPYC).", "a run of our DFT code that needed more memory (130 atoms): 2,435 s on 16 vCPUs (Intel Xeon 6975P-C).", "ωB97M-V single points on 3 structures in our DFT code, with a search for lower electronic states (132 atoms): 9,933 s on 32 vCPUs (AMD EPYC 9755).", "r²SCAN+rVV10 force constants by finite differences in our DFT code, 4 runs (128 to 132 atoms): 488 to 1,768 s each on 16 vCPUs (AMD EPYC, AMD EPYC 9755, AMD EPYC 9R45, Intel Xeon).", "r²SCAN+rVV10 force constants by finite differences in our DFT code, 2 runs (2 to 4 atoms): 60 to 107 s each on 8 vCPUs (AMD EPYC 9755, Intel Xeon)."]}